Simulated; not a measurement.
{"formula": "FePd2", "space_group": "I4/mmm", "property": "magnetic moments under pressure", "method": {"name": "r²SCAN, from cells of slightly less and more volume with the shape and atoms relaxed, at 0 K", "program": "dft", "known_error": "In our tests of r²SCAN on three strongly magnetic metals, the net moment's fall with pressure was within 12% of the measured one in two of them, but three times too small in YFe₂, and in 29 crystals whose d ln m/d ln V was 1 or more, another meta-GGA found no magnetic order in half, and typically differed by a factor of two in the rest."}, "notes": ["The remaining notes are on the crystal's structure and ground state.", "r²SCAN can give a metal moments that are too large, or that the real one lacks, and can choose the wrong order."], "structure": {"cell": {"a": 2.745, "c": 11.269}, "sites": [["Fe", "2a", 0, 0, 0], ["Pd", "4e", 0, 0, 0.3418]], "relaxed_in": "r²SCAN", "starting_structure": "a calculated one from the Alexandria database"}, "values": {"log_moment_slope_with_log_volume": 0.19, "hydrostatic_bulk_modulus_GPa": 177}, "ground_state": {"method": "r²SCAN", "program": "dft", "energy_above_hull_meV_per_atom": 0, "magnetic_order": "ferromagnetic"}, "notes_on_the_results": {"notes": ["With 2% less and more volume (steps of 0.02 in ln V), and the shape and atoms relaxed, in the same magnetic order, the pressure changes by +3.74 and −3.36 GPa, which is a bulk modulus of 177 GPa. Each 1% of volume changes a by 0.34% and c by 0.33%.", "The integral of the spin density's size, which is 1.42 μB per atom, changes by −0.40% when squeezed and by +0.36% when stretched, so d ln m/d ln V is 0.19. The net moment changes by −0.014 and +0.013 μB per formula unit."]}, "run_times": {"this_property": ["r²SCAN relaxation in a fixed cell, 7 runs (3 atoms, 4,608 k-points, spin-polarised): from 7 s (1 step) to 16 s (3 steps) on 16 vCPUs (AMD EPYC), summing to 72 s."]}}